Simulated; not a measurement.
{"material": "amorphous Al₇₈Y₂₂ oxide", "nominal_atomic_percent": {"Al": 31.2, "O": 60.0, "Y": 8.8}, "how_its_cells_were_made": "The learned potential PET-MAD-S 1.6 cooled 6 melts of about 100 atoms (starting temperature 3400 to 4100 K) at 76 to 90 K/ps, with its pressure corrected to DFT's, to 45% of their starting temperature, and then to 300 K in a few ps. VASP, in r²SCAN+rVV10 without spin, then relaxed each glass's atoms and volume at 0 K. Springs kept the hot anions from pairing. So fast a quench leaves more disorder than a real glass has, and the composition may really crystallise or unmix.", "cell": "Number 2 of 6. One cell's values scatter about the glass's.", "atoms_in_the_cell": {"Al": 31, "O": 60, "Y": 9}, "structure": {"method": "A learned potential's quench, last relaxed in r²SCAN+rVV10 by our DFT code.", "cubic_cell_side_angstrom": 10.63, "positions_angstrom": {"Al": [[2.02, 2.63, 8.2], [8.96, 8.58, 8.33], [9.94, 0.79, 9.03], [0.33, 6.03, 3.03], [7.54, 8.57, 2.21], [9.75, 4.42, 5.76], [4.47, 9.47, 2.61], [5.83, 7.69, 4.64], [5.86, 9.28, 0.23], [1.36, 10.16, 0.45], [7.02, 1.24, 10.24], [5.62, 8.66, 7.73], [7.82, 2.11, 7.33], [9.91, 1.77, 4.27], [4.71, 6.34, 8.93], [1.92, 0.63, 2.86], [4.68, 2.04, 3.73], [5.66, 0.95, 6.62], [6.9, 4.65, 4.22], [10.46, 7.13, 5.84], [7.4, 2.55, 2.42], [3.18, 6.68, 3.59], [0.14, 8.59, 2.97], [8.89, 0.07, 1.04], [3.53, 0.28, 8.52], [10.53, 7.26, 0.26], [2.76, 1.57, 5.65], [3.14, 8.35, 10.22], [1.31, 3.29, 3.54], [4.99, 3.25, 8.96], [7.53, 6.91, 9.88]], "O": [[6.34, 8.67, 6.02], [8.08, 4.92, 5.43], [7.36, 7.93, 3.8], [7.32, 4.37, 2.53], [5.61, 2.32, 2.23], [5.97, 5.91, 10.03], [10.34, 8.58, 4.68], [10.33, 0.11, 0.01], [7.62, 10.11, 10.58], [3.61, 2.02, 8.96], [1.7, 4.26, 8.87], [10.58, 5.47, 7.0], [4.91, 10.31, 7.58], [6.15, 9.7, 2.15], [3.82, 5.77, 2.19], [4.51, 1.28, 5.37], [1.23, 7.78, 6.75], [5.38, 0.32, 10.23], [8.11, 1.67, 1.07], [2.36, 0.69, 7.22], [9.91, 10.0, 8.0], [7.35, 0.68, 6.35], [8.28, 2.0, 3.78], [1.94, 0.37, 4.67], [8.17, 5.62, 8.77], [7.21, 8.18, 8.49], [10.28, 5.85, 4.6], [0.11, 3.27, 4.87], [4.02, 8.86, 1.05], [10.04, 7.2, 2.0], [2.57, 9.98, 9.62], [3.92, 3.82, 0.12], [2.99, 2.79, 3.96], [4.32, 8.14, 3.82], [9.24, 7.78, 9.86], [4.46, 4.7, 8.07], [4.89, 8.4, 9.44], [3.86, 0.49, 2.87], [7.0, 7.72, 0.78], [9.01, 9.6, 2.43], [6.16, 2.83, 10.21], [5.83, 5.95, 4.88], [0.14, 5.59, 10.51], [1.14, 9.79, 2.25], [2.13, 1.05, 1.05], [9.0, 7.8, 6.69], [6.0, 2.49, 7.52], [2.97, 5.83, 5.17], [0.53, 1.79, 2.97], [0.42, 2.07, 8.71], [1.57, 7.29, 3.21], [1.34, 8.26, 0.17], [9.89, 0.47, 5.39], [9.07, 3.26, 7.01], [5.71, 3.36, 4.5], [3.04, 6.66, 9.51], [8.3, 1.52, 8.94], [2.56, 3.12, 6.56], [1.12, 4.6, 2.43], [5.04, 7.0, 7.34]], "Y": [[4.33, 4.32, 5.81], [7.28, 6.33, 6.91], [4.12, 1.67, 0.69], [10.01, 4.29, 8.85], [8.3, 9.62, 5.13], [2.22, 5.1, 0.4], [2.12, 5.91, 7.37], [0.86, 9.93, 6.26], [5.53, 4.8, 1.21]]}}, "density": {"method": "The volume that VASP's r²SCAN+rVV10 gave after the learned potential's quench.", "known_error": "It was 4% from the measured density (root mean square) in 45 oxide glasses and dense films.", "g_per_cm3": 3.59}, "thermal_conductivity": {"method": "Calculated by the harmonic theory of Allen and Feldman, in r²SCAN+rVV10 without spin, by our plane-wave PAW DFT code. That relaxed the cell's atoms again at its volume, to 0.003 eV/Å, and found its force constants by perturbation theory, at 500 eV and Γ. They were interpolated to 4×4×4 wavevectors, with the long-ranged forces of the Born charges. A mode's diffusivity sums its couplings to the others by the heat flux, and we gave that sum's delta function a Gaussian's standard deviation of 1.4 meV, which is four spacings of the lower half of the modes. The modes have Bose–Einstein statistics, and the structure is frozen at every temperature. Anharmonicity, the long free paths of sound waves, any electrons' heat and a film's interfaces are left out.", "known_error": "It usually reads low, and it failed its check on films. For about 55 bulk oxide glasses at room temperature, it gave a median 0.8 of the measured value, and 0.65 to 1.1 for eight in ten. About a quarter of those were measured as diffusivities, which we multiplied by our own heat capacities. For 19 oxide and nitride films the median was 0.8 too, but that range was 0.5 to 1.6, and it predicted the changes between one laboratory's films no better than assuming none. In–Zn and In–Ga–Zn oxides read 0.45 to 0.75, and no oxide of Hf or Zr could be checked. Other temperatures are nearly unchecked, and the cold values can be much lower still, as Si₃N₄'s was at 100 K.", "at_300_k_w_per_m_k": 1.13, "along_x_y_and_z_at_300_k_w_per_m_k": [1.19, 1.08, 1.12], "by_temperature_w_per_m_k": {"100 K": 0.467, "150 K": 0.708, "200 K": 0.893, "250 K": 1.03, "300 K": 1.13, "400 K": 1.26, "500 K": 1.34, "600 K": 1.38}}, "dielectric_response": {"method": "Perturbation theory in r²SCAN+rVV10 by our DFT code, on a shifted 2×2×2 mesh, with the ions' part from the harmonic modes at Γ. One soft mode can dominate that part in a cell.", "known_error": "These weren't themselves checked against measurements. In 356 oxide cells both constants were a median 2% above those of a method in VASP, whose static constant erred by about 25% against measured oxides. That one was 1.6 to 1.8 times too high for five of nine films with much La or Zr, and only 0.4 to 0.6 of the four highest measured constants, those of Nb₂O₅, SrTa₂O₆, LaLuO₃ and a bismuth borate.", "electronic_dielectric_constant": 3.01, "static_dielectric_constant": 9.96, "mean_born_charges_e": {"Al": 2.72, "O": -1.94, "Y": 3.54}}, "run_times": ["r²SCAN+rVV10 relaxation, perturbation theory with a field and Allen–Feldman sums in our DFT code (100 atoms): 443 s on 16 vCPUs (AMD EPYC)."]}